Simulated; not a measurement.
{"formula": "LaGa2Si2", "space_group": "P-3m1", "property": "relaxed structure and formation energy", "method": {"name": "r²SCAN", "program": "dft", "known_error": "On alloys and other crystals with few anions or none in our tests, it missed measured formation enthalpies by 0.05 eV per atom and volumes by 1.5% on average. Its competing phases and elements may have used any of our builds. Put on one zero, their energies agreed within 0.13 meV per atom in nine of ten, but about one magnetic run in fifty ended in another state."}, "notes": ["A learned potential took the relaxation's first steps, and DFT finished it. No distortion of lower symmetry was looked for, except any that an order of spins or orbitals brings, so the crystal may be unstable against one.", "The hull is built from a list of measured and predicted phases of these elements, in the same method. Most of those were relaxed by a learned potential and then loosely by DFT, which in a few left the potential's cell as it was.", "The states at the Fermi level are averaged over about 0.1 eV.", "The formation energy is relative to double hcp La, α-Ga and diamond Si.", "Our list of phases has no other structure of this formula, so none was compared."], "values": {"formation_energy_eV_per_atom": -0.404, "energy_above_hull_meV_per_atom": 111, "cohesive_energy_eV_per_atom": 4.19, "band_gap_eV": 0.0, "states_at_fermi_level_per_eV_per_atom": 0.37, "unenhanced_sommerfeld_coefficient_mJ_per_K2_per_mol_of_atoms": 0.87, "density_g_per_cm3": 5.09, "volume_Å3_per_atom": 21.85, "magnetic_order": "none", "dimensions_of_bonding": 3, "is_polar": false, "nearest_neighbours_Å": {"Ga–Si": 2.5, "La–Si": 3.14}, "neighbours": {"La": "6 Si at 3.14 Å and 6 Ga at 3.44 Å", "Ga": "4 Si (1 at 2.50 and 3 at 2.53 Å), 3 Ga at 3.22 Å and 3 La at 3.44 Å", "Si": "4 Ga (1 at 2.50 and 3 at 2.53 Å) and 3 La at 3.14 Å"}, "shortest_distances_of_other_pairs_Å": {"Si–Si": 3.86}, "lowest_mixture_of_other_formulas": [{"formula": "La3Ga4Si2", "space_group": "C2/m", "share_of_atoms": 0.36, "formation_energy_eV_per_atom": -0.827, "structure_is_from": "Alexandria"}, {"formula": "LaGa3", "space_group": "C2/m", "share_of_atoms": 0.32, "formation_energy_eV_per_atom": -0.682, "structure_is_by_analogy": true}, {"formula": "Si", "share_of_atoms": 0.32}], "energy_above_that_mixture_meV_per_atom": 111}, "structure": {"cell": {"a": 4.309, "c": 6.794}, "sites": [["La", "1a", 0, 0, 0], ["Ga", "2d", "1/3", "2/3", 0.3495], ["Si", "2d", "1/3", "2/3", 0.7174]], "relaxed_in": "r²SCAN", "before_relaxation": {"source": "a calculated one from the Alexandria database", "space_group": "P-3m1", "cell": {"a": 4.322, "c": 6.8}, "sites": [["La", "1a", 0, 0, 0], ["Ga", "2d", "1/3", "2/3", 0.3486], ["Si", "2d", "1/3", "2/3", 0.7225]]}}, "notes_on_the_results": {"notes": ["The relaxed crystal is itself among the listed phases, one built by analogy with a form of LaAl₂Si₂.", "No moments survive from a start with parallel spins."]}, "run_times": {"relaxation_and_ground_state": ["The learned potential PET-MAD, first guess at the structure, which DFT may not use (5 atoms): 16 s on 4 vCPUs (AMD EPYC).", "r²SCAN single point, 4 runs (5 atoms): from 8 s (384 k-points, light settings) to 13 s (384 k-points, spin-polarised, light settings) on 4 vCPUs (Intel Xeon), summing to 42 s.", "r²SCAN relaxation (5 atoms, 450 k-points, 5 steps): 17 s on 4 vCPUs (Intel Xeon).", "r²SCAN single point with band energies (5 atoms, 450 k-points, bands at 254 k-points): 21 s on 4 vCPUs (Intel Xeon).", "Together these used 6.4 vCPU-minutes."]}}